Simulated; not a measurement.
{"formula": "Y3Mg4S8", "space_group": "C2/m", "property": "orbital make-up of the electronic states", "method": {"name": "r²SCAN, with Löwdin's projections of the states", "program": "our DFT code", "known_error": "In our tests on 61 crystals, our DFT code and VASP agreed within 0.05 eV on a centre and 1 point on a share nine times in ten, but another choice of orbitals often changes a share by 10 to 60% of itself, and typically moves a centre by 0.1 eV, or by 0.3 for an early metal's d and 0.7 for a metal's p."}, "notes": ["Our DFT code projects the states on free atoms' orbitals, made orthogonal by Löwdin's method, and our own script averages over energy, so counts and shares are approximate.", "A shell's centre is the mean energy of the middle 80% of its filled states, over all its element's atoms, and its marks are the means around their 10% and 90% points. Its count includes its share of the bonds, so a formally empty shell has one too.", "Energies are from the Fermi level, and states are counted down to −17 eV. A shell may have gaps between its marks, so its centre is a mean and needn't be a level. Weight in a distant band can pull a mark far out, and the centre too.", "Densities of states are of both spins, and are converged to about 5%, except beside narrow peaks and in dips. Those at the Fermi level are averaged over about 0.1 eV, so beside a steep edge they take in its tail.", "The rest of the states lies in shells that aren't named, such as most elements' outer s, or in no orbital, as between the atoms. Most metals' empty p shells aren't projected on, so their neighbours' counts and shares take in part of that weight.", "The d shell of Y is wide enough to take in part of the neighbours' states, so its weight in the filled states and at the Fermi level can be too high."], "values": {"filled_shells": {"Y 4d": {"electrons_per_atom": 2.0, "centre_eV": null, "lower_mark_eV": null, "upper_mark_eV": -1.0}, "S 3p": {"electrons_per_atom": 5.1, "centre_eV": -4.68, "lower_mark_eV": -6.4, "upper_mark_eV": -3.2}}, "states_at_the_fermi_level_per_eV_per_atom": 0.15, "mean_states_per_eV_per_atom_in_ranges_from_the_fermi_level": {"−1.5 to 0 eV": 0.044, "−0.3 to 0 eV": 0.11, "0 to 0.3 eV": 0.21, "0 to 1.5 eV": 0.31}, "shares_at_the_fermi_level_percent": {"Y 4d": 82, "S 3p": 7, "the rest": 11}, "states_at_the_fermi_level_per_eV_per_atom_of_its_element": {"Y 4d": 0.62, "S 3p": 0.019}}, "structure": {"cell": {"a": 10.739, "b": 10.754, "c": 7.591, "beta": 134.6}, "sites": [["Y", "2a", 0, 0, 0], ["Y", "4f", 0.25, 0.25, 0.5], ["Mg", "2b", 0, 0.5, 0], ["Mg", "2d", 0, 0.5, 0.5], ["Mg", "4e", 0.25, 0.25, 0], ["S", "4g", 0, 0.2558, 0], ["S", "4h", 0, 0.2575, 0.5], ["S", "4i", 0.2593, 0, 0.5101], ["S", "4i", 0.2655, 0, 0.021]], "relaxed_in": "r²SCAN", "starting_structure": "a calculated one from the Alexandria database"}, "ground_state": {"method": "r²SCAN", "program": "our DFT code", "energy_above_hull_meV_per_atom": 73, "magnetic_order": "none"}, "notes_on_the_results": {"notes": ["Part of Y 4d lies far down, among the s bands, which pull its lower mark down to −13.9 eV, and can pull its centre too, which comes out at −5.66 eV, so neither is given as a value.", "Within 1.5 eV of the Fermi level the density of states, per eV and atom and averaged over about 0.1 eV, is highest (0.60) at the upper end of that range. Unaveraged, it is under 0.002, as in a gap or a very light band, from about −2.65 to −0.95 eV."]}, "run_times": {"this_property": ["Our DFT code, r²SCAN single point with density of states (15 atoms, 252 k-points, 1,452-point k-mesh for the density of states): 53 s on 16 vCPUs (AMD EPYC)."]}}